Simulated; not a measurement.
{"material": "amorphous Nb₀.₇Ti₀.₃O₂.₃₅ on 4H-SiC", "family": "amorphous insulators on GaN and silicon carbide", "design": {"channel": "4H-SiC", "host": "Nb", "guest": "Ti", "share": 0.3, "nitrogen": 0}, "what": "one periodic stack of amorphous Nb₀.₇Ti₀.₃O₂.₃₅ and 4H-SiC(0001), with two interfaces", "formula": "Nb20Ti8C120H24O78Si120", "method": "Quenched from the melt with the learned potential PET-MAD, and partly relaxed in r²SCAN with the channel's inner planes held. The barriers use this stack's line-up, HSE06 edges for the channel, and dielectric-dependent PBE0 edges for the vibrating glass. The channel is two mirrored halves, whose backs are capped with hydrogen and face each other across a gap.", "check_against_measurements": {"summary": "Barriers for holes were compared with 18 photoemission values from three groups, mostly of simple oxides on GaN. A change of insulator within one group's values was 0.63 eV off, against 1.03 eV for predicting no change, but among the metal oxides alone it was hardly better than predicting no change. Barriers for electrons failed the same check (1.6 eV off, no better than no change), and oxynitrides, the interface's own dipole and the other properties are unchecked.", "properties": {"barrier for holes": {"bar": "missed, with an error in a change of 0.63 eV, where 0.5 was allowed and predicting no change gives 1.03", "least_change_taken_as_resolved": "0.65 eV"}}, "failed": {"barrier for electrons": "an error in a change of 1.63 eV, against a bar of 0.50 and 1.60 for predicting no change"}}, "known_limit": "Against 12 measured cases on GaN and SiC, ten of this method's conduction edges were within about 0.8 eV, as often high as low. MgO's was about 3 eV too low, and that of an oxide of Al and Ti 1.5 eV too high. So a change in the barrier for electrons between insulators was no better than predicting none.", "caveats": ["By our own rule, a cell is partly crystallised if its cations' strongest Bragg peak is over half a perfect crystal's. Glassy ones have 0.15 to 0.4 of it, and some lie between.", "The hybrid's gaps of these glasses can miss those of real films by about 2 eV either way. Silica's is 9.9 eV against a measured 8.9 (Afanas'ev and Stesmans, 2000), and MgO's barriers on GaN are 2.3 eV for holes and 0.1 for electrons, against a measured 1.2 and 2.8 (Supardan and colleagues, 2019)."], "quench_ps": 13.8, "partly_crystallised": false, "strongest_bragg_peak_of_the_cations": 0.238, "barriers_ev": {"electrons": -0.409, "holes": 2.585}, "r2scan_gap_at_one_k_point_ev": 1.369, "largest_force_left_ev_angstrom": 0.199, "structure_from_learned_potential": {"lattice_angstrom": [[9.228, 5.328, 0.0], [-9.228, 5.328, 0.0], [0.0, 0.0, 46.563]], "sites_fractional": [["Si", 0.0057, 0.5049, 0.5896], ["Si", 0.1682, 0.8405, 0.5884], ["Si", 0.9998, 0.0017, 0.5873], ["Si", 0.1667, 0.3342, 0.5876], ["Si", 0.3345, 0.6696, 0.5875], ["Si", 0.3389, 0.1747, 0.5896], ["Si", 0.5026, 0.5018, 0.5895], ["Si", 0.6624, 0.8315, 0.5895], ["Si", 0.4958, 0.0024, 0.5896], ["Si", 0.6678, 0.338, 0.5897], ["Si", 0.84, 0.6748, 0.5899], ["Si", 0.8315, 0.1662, 0.5883], ["C", 0.1688, 0.6718, 0.5751], ["C", 0.334, 0.006, 0.5748], ["C", 0.169, 0.1691, 0.5753], ["C", 0.3357, 0.5017, 0.5749], ["C", 0.4999, 0.8372, 0.5752], ["C", 0.5035, 0.3384, 0.575], ["C", 0.6687, 0.668, 0.5759], ["C", 0.8304, 0.9993, 0.5752], ["C", 0.6657, 0.1694, 0.5762], ["C", 0.8366, 0.5039, 0.5768], ["C", 0.0018, 0.8368, 0.5741], ["C", 0.9991, 0.3344, 0.5751], ["Si", 0.1669, 0.6676, 0.5346], ["Si", 0.3334, 0.0011, 0.5347], ["Si", 0.1674, 0.1669, 0.5347], ["Si", 0.3341, 0.5002, 0.5345], ["Si", 0.5, 0.8342, 0.5347], ["Si", 0.5006, 0.3343, 0.5347], ["Si", 0.667, 0.6666, 0.5351], ["Si", 0.8323, 0.9994, 0.5347], ["Si", 0.6661, 0.1671, 0.5351], ["Si", 0.8338, 0.5007, 0.5354], ["Si", 0.0001, 0.8336, 0.5343], ["Si", 0.9996, 0.3335, 0.5346], ["C", 0.1667, 0.5, 0.5211], ["C", 0.3333, 0.8333, 0.5211], ["C", 0.1667, 1.0, 0.5211], ["C", 0.3333, 0.3333, 0.5211], ["C", 0.5, 0.6667, 0.5211], ["C", 0.5, 0.1667, 0.5211], ["C", 0.6667, 0.5, 0.5211], ["C", 0.8333, 0.8333, 0.5211], ["C", 0.6667, 1.0, 0.5211], ["C", 0.8333, 0.3333, 0.5211], ["C", 0.0, 0.6667, 0.5211], ["C", 0.0, 0.1667, 0.5211], ["Si", 0.1667, 0.5, 0.4804], ["Si", 0.3333, 0.8333, 0.4804], ["Si", 0.1667, 1.0, 0.4804], ["Si", 0.3333, 0.3333, 0.4804], ["Si", 0.5, 0.6667, 0.4804], ["Si", 0.5, 0.1667, 0.4804], ["Si", 0.6667, 0.5, 0.4804], ["Si", 0.8333, 0.8333, 0.4804], ["Si", 0.6667, 1.0, 0.4804], ["Si", 0.8333, 0.3333, 0.4804], ["Si", 0.0, 0.6667, 0.4804], ["Si", 0.0, 0.1667, 0.4804], ["C", 0.1667, 0.6667, 0.4669], ["C", 0.3333, 0.0, 0.4669], ["C", 0.1667, 0.1667, 0.4669], ["C", 0.3333, 0.5, 0.4669], ["C", 0.5, 0.8333, 0.4669], ["C", 0.5, 0.3333, 0.4669], ["C", 0.6667, 0.6667, 0.4669], ["C", 0.8333, 0.0, 0.4669], ["C", 0.6667, 0.1667, 0.4669], ["C", 0.8333, 0.5, 0.4669], ["C", 0.0, 0.8333, 0.4669], ["C", 0.0, 0.3333, 0.4669], ["Si", 0.1667, 0.6667, 0.4263], ["Si", 0.3333, 0.0, 0.4263], ["Si", 0.1667, 0.1667, 0.4263], ["Si", 0.3333, 0.5, 0.4263], ["Si", 0.5, 0.8333, 0.4263], ["Si", 0.5, 0.3333, 0.4263], ["Si", 0.6667, 0.6667, 0.4263], ["Si", 0.8333, 0.0, 0.4263], ["Si", 0.6667, 0.1667, 0.4263], ["Si", 0.8333, 0.5, 0.4263], ["Si", 0.0, 0.8333, 0.4263], ["Si", 0.0, 0.3333, 0.4263], ["C", 1.0, 0.5, 0.4129], ["C", 0.1667, 0.8333, 0.4129], ["C", 0.0, 0.0, 0.4129], ["C", 0.1667, 0.3333, 0.4129], ["C", 0.3333, 0.6667, 0.4129], ["C", 0.3333, 0.1667, 0.4129], ["C", 0.5, 0.5, 0.4129], ["C", 0.6667, 0.8333, 0.4129], ["C", 0.5, 1.0, 0.4129], ["C", 0.6667, 0.3333, 0.4129], ["C", 0.8333, 0.6667, 0.4129], ["C", 0.8333, 0.1667, 0.4129], ["Si", 1.0, 0.5, 0.3722], ["Si", 0.1667, 0.8333, 0.3722], ["Si", 0.0, 0.0, 0.3722], ["Si", 0.1667, 0.3333, 0.3722], ["Si", 0.3333, 0.6667, 0.3722], ["Si", 0.3333, 0.1667, 0.3722], ["Si", 0.5, 0.5, 0.3722], ["Si", 0.6667, 0.8333, 0.3722], ["Si", 0.5, 1.0, 0.3722], ["Si", 0.6667, 0.3333, 0.3722], ["Si", 0.8333, 0.6667, 0.3722], ["Si", 0.8333, 0.1667, 0.3722], ["C", 0.1667, 0.6667, 0.3587], ["C", 0.3333, 0.0, 0.3587], ["C", 0.1667, 0.1667, 0.3587], ["C", 0.3333, 0.5, 0.3587], ["C", 0.5, 0.8333, 0.3587], ["C", 0.5, 0.3333, 0.3587], ["C", 0.6667, 0.6667, 0.3587], ["C", 0.8333, 0.0, 0.3587], ["C", 0.6667, 0.1667, 0.3587], ["C", 0.8333, 0.5, 0.3587], ["C", 0.0, 0.8333, 0.3587], ["C", 0.0, 0.3333, 0.3587], ["H", 0.1667, 0.6667, 0.3357], ["H", 0.3333, 0.0, 0.3357], ["H", 0.1667, 0.1667, 0.3357], ["H", 0.3333, 0.5, 0.3357], ["H", 0.5, 0.8333, 0.3357], ["H", 0.5, 0.3333, 0.3357], ["H", 0.6667, 0.6667, 0.3357], ["H", 0.8333, 0.0, 0.3357], ["H", 0.6667, 0.1667, 0.3357], ["H", 0.8333, 0.5, 0.3357], ["H", 0.0, 0.8333, 0.3357], ["H", 0.0, 0.3333, 0.3357], ["Si", 0.995, 0.4983, 0.9998], ["Si", 0.16, 0.8344, 0.9979], ["Si", 0.9992, 0.0003, 0.9997], ["Si", 0.1634, 0.3371, 0.9996], ["Si", 0.3331, 0.6708, 0.0012], ["Si", 0.3347, 0.1692, 0.9983], ["Si", 0.4924, 0.5002, 0.9997], ["Si", 0.6675, 0.8397, 0.0004], ["Si", 0.5006, 0.0028, 0.9997], ["Si", 0.6662, 0.3384, 0.0004], ["Si", 0.8327, 0.6701, 0.0008], ["Si", 0.8367, 0.1691, 0.0026], ["C", 0.1629, 0.6683, 0.0122], ["C", 0.3311, 0.0004, 0.012], ["C", 0.1673, 0.17, 0.012], ["C", 0.329, 0.5014, 0.0143], ["C", 0.4996, 0.8369, 0.0141], ["C", 0.4985, 0.3353, 0.0131], ["C", 0.6637, 0.6682, 0.0124], ["C", 0.8352, 0.002, 0.0147], ["C", 0.6672, 0.1707, 0.0134], ["C", 0.8321, 0.5031, 0.014], ["C", 0.998, 0.8348, 0.014], ["C", 0.0002, 0.3367, 0.0145], ["Si", 0.1657, 0.6672, 0.0535], ["Si", 0.3326, 0.9998, 0.0532], ["Si", 0.167, 0.1674, 0.0533], ["Si", 0.3324, 0.4999, 0.0543], ["Si", 0.5, 0.834, 0.0542], ["Si", 0.4995, 0.3335, 0.0538], ["Si", 0.666, 0.6669, 0.0537], ["Si", 0.8339, 1.0, 0.0545], ["Si", 0.6664, 0.1674, 0.0541], ["Si", 0.8333, 0.5006, 0.0542], ["Si", 0.9998, 0.8336, 0.0541], ["Si", 0.0006, 0.3343, 0.0545], ["C", 0.1667, 0.5, 0.0675], ["C", 0.3333, 0.8333, 0.0675], ["C", 0.1667, 1.0, 0.0675], ["C", 0.3333, 0.3333, 0.0675], ["C", 0.5, 0.6667, 0.0675], ["C", 0.5, 0.1667, 0.0675], ["C", 0.6667, 0.5, 0.0675], ["C", 0.8333, 0.8333, 0.0675], ["C", 0.6667, 1.0, 0.0675], ["C", 0.8333, 0.3333, 0.0675], ["C", 0.0, 0.6667, 0.0675], ["C", 0.0, 0.1667, 0.0675], ["Si", 0.1667, 0.5, 0.1081], ["Si", 0.3333, 0.8333, 0.1081], ["Si", 0.1667, 1.0, 0.1081], ["Si", 0.3333, 0.3333, 0.1081], ["Si", 0.5, 0.6667, 0.1081], ["Si", 0.5, 0.1667, 0.1081], ["Si", 0.6667, 0.5, 0.1081], ["Si", 0.8333, 0.8333, 0.1081], ["Si", 0.6667, 1.0, 0.1081], ["Si", 0.8333, 0.3333, 0.1081], ["Si", 0.0, 0.6667, 0.1081], ["Si", 0.0, 0.1667, 0.1081], ["C", 0.1667, 0.6667, 0.1217], ["C", 0.3333, 0.0, 0.1217], ["C", 0.1667, 0.1667, 0.1217], ["C", 0.3333, 0.5, 0.1217], ["C", 0.5, 0.8333, 0.1217], ["C", 0.5, 0.3333, 0.1217], ["C", 0.6667, 0.6667, 0.1217], ["C", 0.8333, 0.0, 0.1217], ["C", 0.6667, 0.1667, 0.1217], ["C", 0.8333, 0.5, 0.1217], ["C", 0.0, 0.8333, 0.1217], ["C", 0.0, 0.3333, 0.1217], ["Si", 0.1667, 0.6667, 0.1622], ["Si", 0.3333, 0.0, 0.1622], ["Si", 0.1667, 0.1667, 0.1622], ["Si", 0.3333, 0.5, 0.1622], ["Si", 0.5, 0.8333, 0.1622], ["Si", 0.5, 0.3333, 0.1622], ["Si", 0.6667, 0.6667, 0.1622], ["Si", 0.8333, 0.0, 0.1622], ["Si", 0.6667, 0.1667, 0.1622], ["Si", 0.8333, 0.5, 0.1622], ["Si", 0.0, 0.8333, 0.1622], ["Si", 0.0, 0.3333, 0.1622], ["C", 1.0, 0.5, 0.1756], ["C", 0.1667, 0.8333, 0.1756], ["C", 0.0, 0.0, 0.1756], ["C", 0.1667, 0.3333, 0.1756], ["C", 0.3333, 0.6667, 0.1756], ["C", 0.3333, 0.1667, 0.1756], ["C", 0.5, 0.5, 0.1756], ["C", 0.6667, 0.8333, 0.1756], ["C", 0.5, 1.0, 0.1756], ["C", 0.6667, 0.3333, 0.1756], ["C", 0.8333, 0.6667, 0.1756], ["C", 0.8333, 0.1667, 0.1756], ["Si", 1.0, 0.5, 0.2163], ["Si", 0.1667, 0.8333, 0.2163], ["Si", 0.0, 0.0, 0.2163], ["Si", 0.1667, 0.3333, 0.2163], ["Si", 0.3333, 0.6667, 0.2163], ["Si", 0.3333, 0.1667, 0.2163], ["Si", 0.5, 0.5, 0.2163], ["Si", 0.6667, 0.8333, 0.2163], ["Si", 0.5, 1.0, 0.2163], ["Si", 0.6667, 0.3333, 0.2163], ["Si", 0.8333, 0.6667, 0.2163], ["Si", 0.8333, 0.1667, 0.2163], ["C", 0.1667, 0.6667, 0.2298], ["C", 0.3333, 0.0, 0.2298], ["C", 0.1667, 0.1667, 0.2298], ["C", 0.3333, 0.5, 0.2298], ["C", 0.5, 0.8333, 0.2298], ["C", 0.5, 0.3333, 0.2298], ["C", 0.6667, 0.6667, 0.2298], ["C", 0.8333, 0.0, 0.2298], ["C", 0.6667, 0.1667, 0.2298], ["C", 0.8333, 0.5, 0.2298], ["C", 0.0, 0.8333, 0.2298], ["C", 0.0, 0.3333, 0.2298], ["H", 0.1667, 0.6667, 0.2528], ["H", 0.3333, 0.0, 0.2528], ["H", 0.1667, 0.1667, 0.2528], ["H", 0.3333, 0.5, 0.2528], ["H", 0.5, 0.8333, 0.2528], ["H", 0.5, 0.3333, 0.2528], ["H", 0.6667, 0.6667, 0.2528], ["H", 0.8333, 0.0, 0.2528], ["H", 0.6667, 0.1667, 0.2528], ["H", 0.8333, 0.5, 0.2528], ["H", 0.0, 0.8333, 0.2528], ["H", 0.0, 0.3333, 0.2528], ["O", 0.8372, 0.6678, 0.9647], ["Nb", 0.5251, 0.3331, 0.6542], ["O", 0.0028, 0.298, 0.8501], ["O", 0.8678, 0.6127, 0.7901], ["O", 0.164, 0.3376, 0.6228], ["O", 0.0153, 0.0945, 0.7502], ["O", 0.5151, 0.1129, 0.7796], ["Nb", 0.8956, 0.1541, 0.6608], ["O", 0.0757, 0.5997, 0.7469], ["O", 0.8494, 0.6364, 0.8476], ["O", 0.5651, 0.4875, 0.6825], ["O", 0.1793, 0.0097, 0.9162], ["O", 0.7748, 0.8866, 0.725], ["O", 0.7599, 0.3603, 0.8671], ["Nb", 0.9706, 0.8626, 0.6523], ["O", 0.5045, 0.1342, 0.9062], ["O", 0.9662, 0.0392, 0.6732], ["Ti", 0.4413, 0.4648, 0.7628], ["Nb", 0.042, 0.0118, 0.7831], ["O", 0.6689, 0.3254, 0.6838], ["O", 0.1524, 0.3514, 0.964], ["O", 0.4568, 0.5991, 0.9149], ["Nb", 0.7975, 0.5103, 0.9386], ["O", 0.9941, 0.0012, 0.6221], ["O", 0.7709, 0.1083, 0.6921], ["Nb", 0.6429, 0.4003, 0.7172], ["O", 0.5199, 0.0124, 0.9647], ["O", 0.874, 0.9288, 0.8024], ["O", 0.784, 0.1682, 0.9199], ["O", 0.4613, 0.4911, 0.9654], ["O", 0.1668, 0.8561, 0.6233], ["O", 0.7333, 0.0982, 0.7542], ["O", 0.3205, 0.5332, 0.668], ["O", 0.2139, 0.0144, 0.8014], ["O", 0.9439, 0.361, 0.7823], ["Nb", 0.3265, 0.9677, 0.6541], ["O", 0.5367, 0.6094, 0.7357], ["O", 0.6842, 0.0439, 0.8661], ["O", 0.6688, 0.3496, 0.807], ["O", 0.8885, 0.4295, 0.9152], ["Nb", 0.133, 0.4224, 0.8792], ["O", 0.1661, 0.4993, 0.9193], ["O", 0.0354, 0.8541, 0.7569], ["O", 0.6573, 0.3454, 0.6252], ["Nb", 0.9027, 0.5619, 0.8784], ["Ti", 0.359, 0.156, 0.9244], ["O", 0.8269, 0.7522, 0.6787], ["Ti", 0.6637, 0.0054, 0.944], ["Nb", 0.9399, 0.6585, 0.754], ["O", 0.7584, 0.132, 0.8115], ["Nb", 0.6691, 0.7126, 0.7052], ["O", 0.0418, 0.2545, 0.9042], ["O", 0.3567, 0.8545, 0.6751], ["O", 0.3492, 0.1742, 0.9632], ["O", 0.5026, 0.4999, 0.626], ["Ti", 0.1626, 0.4756, 0.6455], ["O", 0.3401, 0.6713, 0.966], ["O", 0.2665, 0.4557, 0.7633], ["Nb", 0.6143, 0.1661, 0.8724], ["O", 0.8492, 0.1675, 0.9675], ["O", 0.411, 0.1595, 0.6737], ["O", 0.967, 0.4743, 0.9649], ["O", 0.5718, 0.7627, 0.6798], ["O", 0.9967, 0.3037, 0.7274], ["O", 0.0334, 0.5127, 0.624], ["O", 0.674, 0.3613, 0.9647], ["O", 0.8679, 0.8929, 0.9145], ["O", 0.3608, 0.1964, 0.6243], ["O", 0.6014, 0.8939, 0.9127], ["O", 0.4734, 0.9987, 0.6241], ["Nb", 0.9658, 0.3136, 0.9357], ["O", 0.7405, 0.3585, 0.7467], ["O", 0.0008, 0.9888, 0.9649], ["O", 0.0215, 0.3427, 0.6702], ["O", 0.8997, 0.9995, 0.8587], ["O", 0.0838, 0.1823, 0.8072], ["Ti", 0.4829, 0.6536, 0.647], ["O", 0.3342, 0.655, 0.6228], ["Nb", 0.857, 0.0942, 0.7282], ["O", 0.4697, 0.3395, 0.7371], ["O", 0.5583, 0.4583, 0.8491], ["O", 0.1328, 0.9094, 0.673], ["O", 0.3151, 0.4689, 0.8676], ["O", 0.6345, 0.8061, 0.624], ["O", 0.9521, 0.69, 0.9115], ["Nb", 0.4097, 0.1548, 0.8052], ["O", 0.7866, 0.6058, 0.7255], ["O", 0.6761, 0.5007, 0.9088], ["O", 0.5919, 0.5779, 0.7921], ["O", 0.6772, 0.8678, 0.9662], ["O", 0.3967, 0.3086, 0.7926], ["Ti", 0.3302, 0.5281, 0.9443], ["O", 0.4748, 0.1361, 0.8438], ["O", 0.074, 0.5676, 0.8687], ["O", 0.8644, 0.7014, 0.6244], ["Nb", 0.6915, 0.5293, 0.8178], ["Ti", 0.0866, 0.4333, 0.7548], ["Nb", 0.7457, 0.8959, 0.8876], ["O", 0.1352, 0.8344, 0.9633], ["Nb", 0.5011, 0.502, 0.8862], ["O", 0.6452, 0.7101, 0.874], ["O", 0.8239, 0.1558, 0.6236], ["Nb", 0.9158, 0.1217, 0.8289], ["O", 0.3884, 0.3182, 0.9057], ["Ti", 0.0246, 0.8797, 0.9367], ["Nb", 0.7358, 0.2417, 0.7814]]}, "structure_after_r2scan": {"lattice_angstrom": [[9.228, 5.328, 0.0], [-9.228, 5.328, 0.0], [0.0, 0.0, 46.563]], "sites_fractional": [["Si", 0.0043, 0.5014, 0.5901], ["Si", 0.1679, 0.8392, 0.5877], ["Si", 0.9984, 0.0002, 0.5888], ["Si", 0.1684, 0.334, 0.5866], ["Si", 0.3306, 0.6663, 0.5869], ["Si", 0.3406, 0.175, 0.5903], ["Si", 0.5016, 0.5065, 0.5897], ["Si", 0.6615, 0.832, 0.5897], ["Si", 0.4962, 0.9997, 0.5882], ["Si", 0.6686, 0.3363, 0.5894], ["Si", 0.8394, 0.6735, 0.5894], ["Si", 0.8335, 0.1645, 0.5886], ["C", 0.1656, 0.6698, 0.5751], ["C", 0.3344, 0.0058, 0.5749], ["C", 0.1688, 0.1662, 0.576], ["C", 0.3346, 0.5014, 0.5742], ["C", 0.4981, 0.8344, 0.5748], ["C", 0.5038, 0.3396, 0.5759], ["C", 0.6696, 0.6695, 0.576], ["C", 0.8311, 0.9981, 0.5755], ["C", 0.667, 0.1678, 0.5764], ["C", 0.8364, 0.5025, 0.577], ["C", 0.0019, 0.8376, 0.5745], ["C", 0.9993, 0.3331, 0.5751], ["Si", 0.1661, 0.667, 0.5345], ["Si", 0.3333, 0.0013, 0.5346], ["Si", 0.1673, 0.1659, 0.5349], ["Si", 0.334, 0.5002, 0.5342], ["Si", 0.4997, 0.8335, 0.5345], ["Si", 0.5006, 0.3346, 0.535], ["Si", 0.6672, 0.6671, 0.5351], ["Si", 0.8326, 0.999, 0.5348], ["Si", 0.6667, 0.1668, 0.535], ["Si", 0.8339, 0.5004, 0.5353], ["Si", 0.0002, 0.8342, 0.5344], ["Si", 0.9994, 0.3333, 0.5346], ["C", 0.1667, 0.5, 0.5211], ["C", 0.3333, 0.8333, 0.5211], ["C", 0.1667, 1.0, 0.5211], ["C", 0.3333, 0.3333, 0.5211], ["C", 0.5, 0.6667, 0.5211], ["C", 0.5, 0.1667, 0.5211], ["C", 0.6667, 0.5, 0.5211], ["C", 0.8333, 0.8333, 0.5211], ["C", 0.6667, 1.0, 0.5211], ["C", 0.8333, 0.3333, 0.5211], ["C", 0.0, 0.6667, 0.5211], ["C", 0.0, 0.1667, 0.5211], ["Si", 0.1667, 0.5, 0.4804], ["Si", 0.3333, 0.8333, 0.4804], ["Si", 0.1667, 1.0, 0.4804], ["Si", 0.3333, 0.3333, 0.4804], ["Si", 0.5, 0.6667, 0.4804], ["Si", 0.5, 0.1667, 0.4804], ["Si", 0.6667, 0.5, 0.4804], ["Si", 0.8333, 0.8333, 0.4804], ["Si", 0.6667, 1.0, 0.4804], ["Si", 0.8333, 0.3333, 0.4804], ["Si", 0.0, 0.6667, 0.4804], ["Si", 0.0, 0.1667, 0.4804], ["C", 0.1667, 0.6667, 0.4669], ["C", 0.3333, 0.0, 0.4669], ["C", 0.1667, 0.1667, 0.4669], ["C", 0.3333, 0.5, 0.4669], ["C", 0.5, 0.8333, 0.4669], ["C", 0.5, 0.3333, 0.4669], ["C", 0.6667, 0.6667, 0.4669], ["C", 0.8333, 0.0, 0.4669], ["C", 0.6667, 0.1667, 0.4669], ["C", 0.8333, 0.5, 0.4669], ["C", 0.0, 0.8333, 0.4669], ["C", 0.0, 0.3333, 0.4669], ["Si", 0.1667, 0.6667, 0.4263], ["Si", 0.3333, 0.0, 0.4263], ["Si", 0.1667, 0.1667, 0.4263], ["Si", 0.3333, 0.5, 0.4263], ["Si", 0.5, 0.8333, 0.4263], ["Si", 0.5, 0.3333, 0.4263], ["Si", 0.6667, 0.6667, 0.4263], ["Si", 0.8333, 0.0, 0.4263], ["Si", 0.6667, 0.1667, 0.4263], ["Si", 0.8333, 0.5, 0.4263], ["Si", 0.0, 0.8333, 0.4263], ["Si", 0.0, 0.3333, 0.4263], ["C", 1.0, 0.5, 0.4129], ["C", 0.1667, 0.8333, 0.4129], ["C", 0.0, 0.0, 0.4129], ["C", 0.1667, 0.3333, 0.4129], ["C", 0.3333, 0.6667, 0.4129], ["C", 0.3333, 0.1667, 0.4129], ["C", 0.5, 0.5, 0.4129], ["C", 0.6667, 0.8333, 0.4129], ["C", 0.5, 1.0, 0.4129], ["C", 0.6667, 0.3333, 0.4129], ["C", 0.8333, 0.6667, 0.4129], ["C", 0.8333, 0.1667, 0.4129], ["Si", 1.0, 0.5, 0.3722], ["Si", 0.1667, 0.8333, 0.3722], ["Si", 0.0, 0.0, 0.3722], ["Si", 0.1667, 0.3333, 0.3722], ["Si", 0.3333, 0.6667, 0.3722], ["Si", 0.3333, 0.1667, 0.3722], ["Si", 0.5, 0.5, 0.3722], ["Si", 0.6667, 0.8333, 0.3722], ["Si", 0.5, 1.0, 0.3722], ["Si", 0.6667, 0.3333, 0.3722], ["Si", 0.8333, 0.6667, 0.3722], ["Si", 0.8333, 0.1667, 0.3722], ["C", 0.1667, 0.6667, 0.3587], ["C", 0.3333, 0.0, 0.3587], ["C", 0.1667, 0.1667, 0.3587], ["C", 0.3333, 0.5, 0.3587], ["C", 0.5, 0.8333, 0.3587], ["C", 0.5, 0.3333, 0.3587], ["C", 0.6667, 0.6667, 0.3587], ["C", 0.8333, 0.0, 0.3587], ["C", 0.6667, 0.1667, 0.3587], ["C", 0.8333, 0.5, 0.3587], ["C", 0.0, 0.8333, 0.3587], ["C", 0.0, 0.3333, 0.3587], ["H", 0.1667, 0.6667, 0.3357], ["H", 0.3333, 0.0, 0.3357], ["H", 0.1667, 0.1667, 0.3357], ["H", 0.3333, 0.5, 0.3357], ["H", 0.5, 0.8333, 0.3357], ["H", 0.5, 0.3333, 0.3357], ["H", 0.6667, 0.6667, 0.3357], ["H", 0.8333, 0.0, 0.3357], ["H", 0.6667, 0.1667, 0.3357], ["H", 0.8333, 0.5, 0.3357], ["H", 0.0, 0.8333, 0.3357], ["H", 0.0, 0.3333, 0.3357], ["Si", 0.9955, 0.4944, 0.9996], ["Si", 0.1615, 0.8291, 0.9987], ["Si", 0.9998, 0.9957, 0.9996], ["Si", 0.1626, 0.3308, 1.0], ["Si", 0.3329, 0.6645, 0.0001], ["Si", 0.3352, 0.1634, 0.9983], ["Si", 0.4918, 0.4942, 0.9999], ["Si", 0.6672, 0.8347, 0.0001], ["Si", 0.4997, 0.9969, 0.9994], ["Si", 0.666, 0.3337, 0.0004], ["Si", 0.8334, 0.6652, 0.0002], ["Si", 0.8349, 0.1641, 0.0016], ["C", 0.1642, 0.6636, 0.012], ["C", 0.3316, 0.9959, 0.0122], ["C", 0.1676, 0.1651, 0.0118], ["C", 0.3288, 0.497, 0.0141], ["C", 0.499, 0.8314, 0.0135], ["C", 0.4984, 0.3306, 0.013], ["C", 0.664, 0.6638, 0.0118], ["C", 0.8351, 0.9982, 0.014], ["C", 0.6664, 0.1658, 0.0128], ["C", 0.8324, 0.4991, 0.0138], ["C", 0.998, 0.8305, 0.0138], ["C", 0.9987, 0.3315, 0.014], ["Si", 0.1661, 0.6661, 0.0534], ["Si", 0.3328, 0.999, 0.0534], ["Si", 0.1671, 0.1665, 0.0534], ["Si", 0.3322, 0.4993, 0.0542], ["Si", 0.4995, 0.8329, 0.0539], ["Si", 0.4994, 0.3326, 0.0538], ["Si", 0.6662, 0.6661, 0.0535], ["Si", 0.834, 0.9995, 0.0542], ["Si", 0.6664, 0.1666, 0.0539], ["Si", 0.8334, 0.5001, 0.0542], ["Si", 0.9996, 0.8327, 0.0541], ["Si", 0.0001, 0.3333, 0.0543], ["C", 0.1667, 0.5, 0.0675], ["C", 0.3333, 0.8333, 0.0675], ["C", 0.1667, 1.0, 0.0675], ["C", 0.3333, 0.3333, 0.0675], ["C", 0.5, 0.6667, 0.0675], ["C", 0.5, 0.1667, 0.0675], ["C", 0.6667, 0.5, 0.0675], ["C", 0.8333, 0.8333, 0.0675], ["C", 0.6667, 1.0, 0.0675], ["C", 0.8333, 0.3333, 0.0675], ["C", 0.0, 0.6667, 0.0675], ["C", 0.0, 0.1667, 0.0675], ["Si", 0.1667, 0.5, 0.1081], ["Si", 0.3333, 0.8333, 0.1081], ["Si", 0.1667, 1.0, 0.1081], ["Si", 0.3333, 0.3333, 0.1081], ["Si", 0.5, 0.6667, 0.1081], ["Si", 0.5, 0.1667, 0.1081], ["Si", 0.6667, 0.5, 0.1081], ["Si", 0.8333, 0.8333, 0.1081], ["Si", 0.6667, 1.0, 0.1081], ["Si", 0.8333, 0.3333, 0.1081], ["Si", 0.0, 0.6667, 0.1081], ["Si", 0.0, 0.1667, 0.1081], ["C", 0.1667, 0.6667, 0.1217], ["C", 0.3333, 0.0, 0.1217], ["C", 0.1667, 0.1667, 0.1217], ["C", 0.3333, 0.5, 0.1217], ["C", 0.5, 0.8333, 0.1217], ["C", 0.5, 0.3333, 0.1217], ["C", 0.6667, 0.6667, 0.1217], ["C", 0.8333, 0.0, 0.1217], ["C", 0.6667, 0.1667, 0.1217], ["C", 0.8333, 0.5, 0.1217], ["C", 0.0, 0.8333, 0.1217], ["C", 0.0, 0.3333, 0.1217], ["Si", 0.1667, 0.6667, 0.1622], ["Si", 0.3333, 0.0, 0.1622], ["Si", 0.1667, 0.1667, 0.1622], ["Si", 0.3333, 0.5, 0.1622], ["Si", 0.5, 0.8333, 0.1622], ["Si", 0.5, 0.3333, 0.1622], ["Si", 0.6667, 0.6667, 0.1622], ["Si", 0.8333, 0.0, 0.1622], ["Si", 0.6667, 0.1667, 0.1622], ["Si", 0.8333, 0.5, 0.1622], ["Si", 0.0, 0.8333, 0.1622], ["Si", 0.0, 0.3333, 0.1622], ["C", 1.0, 0.5, 0.1756], ["C", 0.1667, 0.8333, 0.1756], ["C", 0.0, 0.0, 0.1756], ["C", 0.1667, 0.3333, 0.1756], ["C", 0.3333, 0.6667, 0.1756], ["C", 0.3333, 0.1667, 0.1756], ["C", 0.5, 0.5, 0.1756], ["C", 0.6667, 0.8333, 0.1756], ["C", 0.5, 1.0, 0.1756], ["C", 0.6667, 0.3333, 0.1756], ["C", 0.8333, 0.6667, 0.1756], ["C", 0.8333, 0.1667, 0.1756], ["Si", 1.0, 0.5, 0.2163], ["Si", 0.1667, 0.8333, 0.2163], ["Si", 0.0, 0.0, 0.2163], ["Si", 0.1667, 0.3333, 0.2163], ["Si", 0.3333, 0.6667, 0.2163], ["Si", 0.3333, 0.1667, 0.2163], ["Si", 0.5, 0.5, 0.2163], ["Si", 0.6667, 0.8333, 0.2163], ["Si", 0.5, 1.0, 0.2163], ["Si", 0.6667, 0.3333, 0.2163], ["Si", 0.8333, 0.6667, 0.2163], ["Si", 0.8333, 0.1667, 0.2163], ["C", 0.1667, 0.6667, 0.2298], ["C", 0.3333, 0.0, 0.2298], ["C", 0.1667, 0.1667, 0.2298], ["C", 0.3333, 0.5, 0.2298], ["C", 0.5, 0.8333, 0.2298], ["C", 0.5, 0.3333, 0.2298], ["C", 0.6667, 0.6667, 0.2298], ["C", 0.8333, 0.0, 0.2298], ["C", 0.6667, 0.1667, 0.2298], ["C", 0.8333, 0.5, 0.2298], ["C", 0.0, 0.8333, 0.2298], ["C", 0.0, 0.3333, 0.2298], ["H", 0.1667, 0.6667, 0.2528], ["H", 0.3333, 0.0, 0.2528], ["H", 0.1667, 0.1667, 0.2528], ["H", 0.3333, 0.5, 0.2528], ["H", 0.5, 0.8333, 0.2528], ["H", 0.5, 0.3333, 0.2528], ["H", 0.6667, 0.6667, 0.2528], ["H", 0.8333, 0.0, 0.2528], ["H", 0.6667, 0.1667, 0.2528], ["H", 0.8333, 0.5, 0.2528], ["H", 0.0, 0.8333, 0.2528], ["H", 0.0, 0.3333, 0.2528], ["O", 0.8449, 0.6611, 0.9638], ["Nb", 0.5265, 0.2715, 0.6553], ["O", 0.0223, 0.2281, 0.8485], ["O", 0.8655, 0.5198, 0.7891], ["O", 0.1723, 0.3324, 0.6217], ["O", 0.0458, 0.0181, 0.7482], ["O", 0.5454, 0.0305, 0.7796], ["Nb", 0.9262, 0.1074, 0.6552], ["O", 0.0909, 0.5176, 0.7475], ["O", 0.8394, 0.5594, 0.8451], ["O", 0.576, 0.4178, 0.6835], ["O", 0.1795, 0.9855, 0.9161], ["O", 0.8006, 0.815, 0.7237], ["O", 0.7563, 0.3013, 0.8701], ["Nb", 0.9953, 0.83, 0.6541], ["O", 0.4949, 0.0696, 0.9075], ["O", 0.001, 0.9901, 0.6769], ["Ti", 0.4719, 0.404, 0.7623], ["Nb", 0.0726, 0.9429, 0.7815], ["O", 0.669, 0.2441, 0.6835], ["O", 0.1508, 0.3383, 0.964], ["O", 0.4513, 0.5499, 0.9135], ["Nb", 0.8112, 0.498, 0.9393], ["O", 0.9891, 0.9947, 0.6249], ["O", 0.8005, 0.0411, 0.6871], ["Nb", 0.6652, 0.3238, 0.7179], ["O", 0.5138, 0.9989, 0.9641], ["O", 0.9049, 0.8614, 0.8013], ["O", 0.7696, 0.1351, 0.917], ["O", 0.4585, 0.4773, 0.9656], ["O", 0.1688, 0.8539, 0.6232], ["O", 0.7724, 0.0363, 0.7486], ["O", 0.3121, 0.5303, 0.668], ["O", 0.2591, 0.9648, 0.7983], ["O", 0.9734, 0.2752, 0.7812], ["Nb", 0.3366, 0.9074, 0.6545], ["O", 0.5588, 0.541, 0.735], ["O", 0.7183, 0.0023, 0.8649], ["O", 0.7018, 0.2641, 0.8078], ["O", 0.8903, 0.3972, 0.9162], ["Nb", 0.1306, 0.3674, 0.8768], ["O", 0.1651, 0.4582, 0.9171], ["O", 0.0536, 0.7682, 0.7599], ["O", 0.6632, 0.3337, 0.6253], ["Nb", 0.8999, 0.5129, 0.8782], ["Ti", 0.3639, 0.1138, 0.9257], ["O", 0.8553, 0.6927, 0.6783], ["Ti", 0.649, 0.9801, 0.9419], ["Nb", 0.952, 0.5729, 0.7547], ["O", 0.784, 0.0415, 0.8082], ["Nb", 0.6904, 0.6415, 0.7033], ["O", 0.0281, 0.2081, 0.9051], ["O", 0.4196, 0.8136, 0.6687], ["O", 0.3496, 0.159, 0.9632], ["O", 0.4977, 0.5238, 0.625], ["Ti", 0.1563, 0.4573, 0.6456], ["O", 0.3379, 0.6563, 0.9646], ["O", 0.2922, 0.3817, 0.764], ["Nb", 0.6338, 0.1075, 0.8777], ["O", 0.844, 0.1594, 0.9661], ["O", 0.4044, 0.0891, 0.6733], ["O", 0.9707, 0.4715, 0.9644], ["O", 0.5952, 0.6976, 0.6799], ["O", 0.0357, 0.2313, 0.7248], ["O", 0.0259, 0.4982, 0.6249], ["O", 0.6764, 0.3543, 0.9647], ["O", 0.8631, 0.8519, 0.916], ["O", 0.3705, 0.2008, 0.6257], ["O", 0.5995, 0.8613, 0.9108], ["O", 0.4736, 0.9927, 0.6231], ["Nb", 0.9687, 0.2888, 0.9346], ["O", 0.7695, 0.2884, 0.7465], ["O", 0.0038, 0.9818, 0.9645], ["O", 0.0312, 0.2912, 0.6684], ["O", 0.9094, 0.9253, 0.8588], ["O", 0.1163, 0.1091, 0.8076], ["Ti", 0.4782, 0.6653, 0.6469], ["O", 0.3196, 0.6506, 0.6221], ["Nb", 0.8927, 0.0234, 0.722], ["O", 0.4956, 0.27, 0.7384], ["O", 0.5609, 0.4021, 0.8493], ["O", 0.1462, 0.8228, 0.674], ["O", 0.3161, 0.4191, 0.8669], ["O", 0.6334, 0.8181, 0.6244], ["O", 0.9588, 0.655, 0.909], ["Nb", 0.4534, 0.0849, 0.8065], ["O", 0.8081, 0.5301, 0.724], ["O", 0.6873, 0.468, 0.9078], ["O", 0.6165, 0.5229, 0.7909], ["O", 0.6759, 0.8575, 0.9655], ["O", 0.4692, 0.2627, 0.7969], ["Ti", 0.3286, 0.5083, 0.9439], ["O", 0.4988, 0.0632, 0.8455], ["O", 0.0637, 0.5013, 0.8667], ["O", 0.8688, 0.6997, 0.6238], ["Nb", 0.6793, 0.4329, 0.8159], ["Ti", 0.1125, 0.356, 0.7538], ["Nb", 0.7459, 0.8487, 0.8872], ["O", 0.1391, 0.8241, 0.9638], ["Nb", 0.5041, 0.455, 0.8855], ["O", 0.644, 0.6623, 0.8738], ["O", 0.8374, 0.149, 0.624], ["Nb", 0.9425, 0.0453, 0.8278], ["O", 0.403, 0.2726, 0.9048], ["Ti", 0.0258, 0.8648, 0.9383], ["Nb", 0.7624, 0.1577, 0.7797]]}, "definitions": "The barrier for holes is the channel's valence edge less the insulator's, and that for electrons is the insulator's conduction edge less the channel's. By our own rule, the glass's valence edge passes over one filled level for every 20 anions, which in oxides usually puts it 0.2 to 0.7 eV under the highest, and with nitrogen can put it further. Its conduction edge passes over up to as many empty levels that are spread over fewer than ten atoms.", "run_times": ["r²SCAN and HSE06 on the channel's crystal (8 atoms): 8 s on 16 vCPUs (Intel Xeon).", "melt, quench and vibrations of the glass with PET-MAD, 6 runs (104 atoms): 1,770 to 3,631 s each on 4 vCPUs (AMD EPYC).", "r²SCAN relaxation of the glass in the DFT code, 6 runs (104 atoms): 393 to 1,127 s each on 16 vCPUs (AMD EPYC, Intel Xeon).", "levels of the glass in the DFT code, once with HSE06 and twice with dielectric-dependent PBE0, 6 runs (104 atoms): 400 to 1,163 s each on 16 vCPUs (AMD EPYC, Intel Xeon).", "melt and quench of the insulator on the channel with PET-MAD, 10 runs (274 atoms): 1,018 to 2,851 s each on 16 vCPUs (AMD EPYC, Intel Xeon).", "r²SCAN relaxation of the stack in the DFT code, 10 runs (370 atoms): 325 to 964 s each on 16 vCPUs (Intel Xeon)."]}